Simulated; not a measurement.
{"formula": "Cu3Ru4O12", "space_group": "Im-3", "property": "Mössbauer parameters", "of": {"nucleus": "99Ru"}, "method": {"name": "r²SCAN", "program": "dft", "known_error": "In our tests its isomer shifts missed 11 measured ones by 0.06 mm/s on average, of a range of 1.9."}, "notes": ["The parameters are for atoms at rest. Velocities are for the γ ray of 89.4 keV. They are calculated without the U, on the structure and in the magnetic order that r²SCAN+U gave. The coupling is eQVzz, for the excited level's tabulated quadrupole moment Q of +231 mb (Stone, IAEA, INDC(NDS)-0833, 2021).", "The hyperfine field rests on the calculated magnetic order, leaves out its orbital and dipolar parts, which can be as large, and isn't given as a value. In our tests on two oxides, with parallel spins, it was 0.9 and 2.9 times the measured one.", "The isomer shift is against Ru metal, from the density at the nucleus by a straight line that is fitted to the measured shifts of 11 sites. Four of those are complex ions, which we calculated in salts of our own choice. We haven't compared this nucleus's calculated couplings with measured ones.", "The gradients are those of the magnetic state, whose order, uneven filling of the orbitals or slight distortion can give a site a gradient or an asymmetry that the structure's symmetry forbids.", "The gradient at Ru depends on how its open d shell is filled, which spin–orbit coupling, left out here, can change. In our tests on four salts of Fe with nearly degenerate d orbitals, the splittings were mostly 1.6 to 3 times too large.", "The remaining notes are on the crystal's structure and ground state.", "r²SCAN+U can choose the wrong magnetic order, or give one to a crystal that really has none."], "caution": "Some of these results are doubtful; see the notes after them.", "values": {"sites": {"Ru": {"isomer_shift_mm_per_s": -0.21, "quadrupole_coupling_mm_per_s": -0.04, "contact_hyperfine_field_T": null}}}, "structure": {"cell": {"a": 7.357}, "sites": [["Cu", "6b", 0, 0.5, 0.5], ["Ru", "8c", 0.25, 0.25, 0.25], ["O", "24g", 0, 0.1811, 0.3134]], "relaxed_in": "r²SCAN+U (U = 3 eV on Cu)", "starting_structure": "a calculated one from the Alexandria database"}, "ground_state": {"method": "r²SCAN+U", "program": "dft", "energy_above_hull_meV_per_atom": 0, "magnetic_order": "ferrimagnetic"}, "notes_on_the_results": {"notes": ["At Ru, a coarser mesh of k-points changes the quadrupole coupling by 0.02 mm/s.", "So its gradient, in 10²¹ V/m², isn't given as a value: Vzz = −0.46 along ⟨111⟩ and η = 0.", "At Ru the calculation gives a contact hyperfine field of −32.5 T, counted as positive along the crystal's net spin moment.", "By Löwdin's projections, Ru's d orbitals hold 6.14 electrons, and dxy + dx²−y² − (dxz + dyz)/2 − dz² is −0.01, with z along the axis of Vzz. These counts move charge from anions to cations, so they compare only between sites with like neighbours, and to about 0.03 electron. A positive imbalance makes Vzz more positive, but uneven p orbitals, which aren't counted, often outweigh it.", "The remaining notes are on the crystal's structure and ground state.", "The electrons with a U may settle in several states, and this is the lowest that a search found in this cell.", "The crystal comes out as a metal with its U, which suits insulators: a U favours moments, and an order of charges or orbitals that would open a gap can be missed.", "The ground state leaves out spin–orbit coupling, which is strong on Ru, and can change or remove the moments, and with them the order and any gap."]}, "run_times": {"this_property": ["r²SCAN single point (19 atoms, 4×4×4 k-mesh, spin-polarised): 17 s on 4 vCPUs (AMD EPYC).", "r²SCAN single point, 2 runs (19 atoms, 8×8×8 k-mesh, spin-polarised): 27 to 32 s each on 16 vCPUs (AMD EPYC).", "r²SCAN single point with electric field gradients, 2 runs (19 atoms, spin-polarised): 21 s (8×8×8 k-mesh) and 25 s (864 k-points) on 16 vCPUs (AMD EPYC).", "Together these used 29 vCPU-minutes."]}}